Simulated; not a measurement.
{"reaction": "Pd(allyl)(hfac) → Pd(allyl) + hfac", "what": "Loss of hfac from (allyl)(hexafluoroacetylacetonato)palladium as a radical, in the gas", "ligands": {"allyl": "allyl", "hfac": "hexafluoroacetylacetonato"}, "about": "Each species is calculated as one uncharged molecule in vacuum, in its lowest form found, whatever its form in a real solid, liquid or vapour. Molecules are chosen to fill series, and some have never been made.", "series": ["Loss of hfac from M(allyl)(hfac) as a radical, in the gas", "Loss of X from Pd(allyl)X as a radical, in the gas"], "method": {"program": "The DFT code, in Gaussian basis sets, with all electrons and scalar relativity (X2C).", "structures": "Shapes, conformers and spins were searched with the learned potential OrbMol-v2. The lowest few of each spin were then relaxed in PBE0-D3(BJ), which also gave the harmonic vibrations. That used x2c-TZVPPall on C and H, and the energies' basis on other atoms.", "energies": "Single points on those structures, each with a search for lower electronic states, in x2c-TZVPPall (quadruple zeta from K on) with added diffuse functions, and with no counterpoise correction. Open shells are unrestricted, and so is a singlet where that lowers it. Each species has the spin that is lowest in ωB97M-V, which is the main method. ωB97M(2) is a double hybrid. Its second-order term can fail badly for a partly filled d shell, above all in the first row.", "CCSD(T)": "On restricted Hartree–Fock orbitals, in x2c-TZVPPall, plus MP2's change on going to x2c-QZVPPall with added diffuse functions. Hf to Hg instead have cc-pwCVTZ-PP and cc-pwCVQZ-PP, with core potentials. The valence is correlated, with any shells just under it, and the rest is frozen. It isn't extrapolated to a complete basis.", "thermal_terms": "An ideal gas at 1 bar, of rigid rotors with PBE0-D3(BJ)'s unscaled harmonic vibrations. The entropy of modes under about 100 cm⁻¹ is damped by Grimme's formula. Only one conformer counts, so entropies and free energies of floppy molecules are rough. All the methods share these terms, and the spin–orbit shift.", "charges_and_bond_orders": "Intrinsic charges and spin populations come from the DFT code's own form of intrinsic atomic orbitals, and bond orders are Wiberg–Mayer indices in similar orbitals.", "spin_orbit_coupling": "Its shift is that of self-consistent two-component PBE0, in a triple-zeta basis with spin–orbit core potentials on heavy atoms. A light degenerate radical has its first-order lowering instead, and a free F, Cl or Br atom has its hydride's shift plus that lowering (an atom's from the DFT code's built-in PBE atom)."}, "check_against_measurements": "This reaction counts as unchecked, as the check had too few cases like it. On 30 measured transition metals' bond enthalpies (nearly all to F, Cl or methyl, and none of them to Zr or Hf), ωB97M-V is off by a mean of 18 kJ/mol (4.8%), and passes the marks that were set beforehand.", "check_of_the_search": "Of 139 random reactions that were searched again, with 2.5 times the effort and other random starts, 0 of 263 species and 2 of 32 saddles came out over 4 kJ/mol lower. The largest fall in a barrier was 41 kJ/mol (13%). The reaction enthalpies moved by a mean of 0.1 kJ/mol (0.04%). That leaves out 1 whose repeat hadn't ended.", "doubts": ["Some of these results are doubtful; see the notes after them."], "products_less_reactants": {"enthalpy_at_298_K_kJ_per_mol": {"ωB97M-V": 405.2, "PBE0-D3(BJ)": 411.0, "r²SCAN-D4": 435.3, "ωB97M(2)": 438.6, "CCSD(T)": 440.9}, "agreement": "The 5 values agree on its sign. They span 36 kJ/mol, or 9% of ωB97M-V's.", "its_parts_kJ_per_mol": {"ωB97M-V electronic energy": 420.3, "spin–orbit shift": 0.2, "PBE0-D3(BJ) zero-point energy": -18.5, "heating to 298 K": 3.1}, "PBE0-D3(BJ)_entropy_at_298_K_J_per_mol_K": 228, "ωB97M-V_Gibbs_energy_at_1_bar_kJ_per_mol": {"298 K": 337, "500 K": 290, "700 K": 242}, "D3(BJ)_dispersion's_part_of_PBE0's_value_kJ_per_mol": 12.8}, "the_broken_bond_in_PBE0-D3(BJ)": {"ligand": "hfac", "binds": "by 2 of its 2 possible donor atoms", "distances_Å": {"Pd–O": [2.074, 2.074]}, "sum_of_those_bonds'_orders": 0.52, "ligand's_intrinsic_charge_e": -0.64, "ligand's_Bader_charge_e": -0.7, "electronic_energy_to_part_the_unrelaxed_fragments_kJ_per_mol": 480, "their_relaxation_afterwards_kJ_per_mol": {"the rest": -21, "the ligand": -32}}, "ceilings_on_the_rate": {"method": "A rough ceiling, as no path was searched: the equilibrium constant, times the rate at which the two products would rejoin if every collision of hard spheres 5 Å across did so, and at most kT/h. A barrier to rejoining, a change of spin or the need to line up makes the real rate lower, perhaps by powers of ten. It's the forward rate alone, in the high-pressure limit, so a small molecule at a reactor's pressure can be far slower, and a surface far faster. The rates aren't checked against measurements, and an error of 10 kJ/mol changes one 8-fold at 300 °C. The methods share their entropies, whose error can be tenfold too, and isn't in the spread.", "200 °C": {"log10_of_the_rate_per_s": {"ωB97M-V": -23.1, "PBE0-D3(BJ)": -23.7, "r²SCAN-D4": -26.4, "ωB97M(2)": -26.7, "CCSD(T)": -27.0}, "spread_across_methods_in_powers_of_ten": 3.9, "in_ωB97M-V": {"set_by": "the products' parting", "ΔH_kJ_per_mol": 405, "log10_of_the_prefactor_of_exp(−ΔH/RT)_per_s": 21.6}}, "300 °C": {"log10_of_the_rate_per_s": {"ωB97M-V": -15.2, "PBE0-D3(BJ)": -15.8, "r²SCAN-D4": -18.0, "ωB97M(2)": -18.3, "CCSD(T)": -18.5}, "spread_across_methods_in_powers_of_ten": 3.3, "in_ωB97M-V": {"set_by": "the products' parting", "ΔH_kJ_per_mol": 404, "log10_of_the_prefactor_of_exp(−ΔH/RT)_per_s": 21.6}}, "400 °C": {"log10_of_the_rate_per_s": {"ωB97M-V": -9.8, "PBE0-D3(BJ)": -10.2, "r²SCAN-D4": -12.1, "ωB97M(2)": -12.3, "CCSD(T)": -12.5}, "spread_across_methods_in_powers_of_ten": 2.8, "in_ωB97M-V": {"set_by": "the products' parting", "ΔH_kJ_per_mol": 403, "log10_of_the_prefactor_of_exp(−ΔH/RT)_per_s": 21.5}}}, "species": [{"species": "Pd(allyl)(hfac)", "name": "(allyl)(hexafluoroacetylacetonato)palladium", "formula": "C8H6F6O2Pd", "spin": "singlet", "spins_tried": ["singlet", "triplet"], "starts_relaxed": {"by the learned potential": 38, "by DFT, until clearly higher": 6}, "in_PBE0-D3(BJ)": {"bonds_to_the_centre": [{"ligand": "allyl", "count": 1, "binds": "by 3 of its 3 possible donor atoms", "distances_Å": {"Pd–C": [2.091, 2.091, 2.091]}, "sum_of_those_bonds'_orders": 1.38, "ligand's_intrinsic_charge_e": -0.06}, {"ligand": "hfac", "count": 1, "binds": "by 2 of its 2 possible donor atoms", "distances_Å": {"Pd–O": [2.074, 2.074]}, "sum_of_those_bonds'_orders": 0.52, "ligand's_intrinsic_charge_e": -0.64}], "angles_degrees": {"O–Pd–O": [90], "O–Pd–allyl": [135]}, "centre's_charge_e": {"intrinsic": 0.71, "Bader": 0.62}, "dipole_moment_D": 4.11, "highest_filled_level_eV": -7.4, "orbital_gap_eV": 5.05, "zero_point_energy_kJ_per_mol": 364.8, "entropy_at_298_K_J_per_mol_K": 549, "strongest_harmonic_infrared_bands_[cm⁻¹,km/mol]": [[1195, 493], [1236, 473], [1282, 423], [1591, 215], [1700, 437]], "atoms_Å": "Pd 0.000 0.000 0.000; C 0.401 1.999 0.466; C -0.001 1.314 1.627; C -1.228 0.630 1.571; H 1.424 2.343 0.374; H -0.330 2.530 -0.136; H 0.722 1.078 2.401; H -2.073 1.066 1.046; H -1.475 -0.092 2.340; F -0.905 -4.637 0.005; C -1.091 -4.037 -1.172; F -0.677 -4.874 -2.125; F -2.402 -3.850 -1.336; C -0.357 -2.685 -1.198; O -0.740 -1.915 -0.291; C 0.602 -2.478 -2.186; C 1.310 -1.287 -2.324; C 2.322 -1.174 -3.478; F 2.406 -2.287 -4.208; F 1.977 -0.177 -4.294; F 3.538 -0.911 -2.997; O 1.250 -0.245 -1.636; H 0.796 -3.273 -2.886"}}, {"species": "Pd(allyl)", "name": "(allyl)palladium", "formula": "C3H5Pd", "spin": "doublet", "⟨S²⟩_in_ωB97M-V": 0.76, "spins_tried": ["doublet", "quartet"], "starts_relaxed": {"by the learned potential": 30, "by DFT, until clearly higher": 2}, "in_PBE0-D3(BJ)": {"bonds_to_the_centre": [{"ligand": "allyl", "count": 1, "binds": "by 3 of its 3 possible donor atoms", "distances_Å": {"Pd–C": [2.092, 2.245, 2.246]}, "sum_of_those_bonds'_orders": 1.2, "ligand's_intrinsic_charge_e": -0.33}], "centre's_charge_e": {"intrinsic": 0.33, "Bader": 0.16}, "centre's_intrinsic_spin_population": 0.34, "dipole_moment_D": 1.09, "highest_filled_level_eV": -4.54, "orbital_gap_eV": 2.78, "zero_point_energy_kJ_per_mol": 179.2, "entropy_at_298_K_J_per_mol_K": 316, "strongest_harmonic_infrared_bands_[cm⁻¹,km/mol]": [[786, 59], [823, 38], [1216, 31], [1517, 43], [3148, 14]], "atoms_Å": "Pd 0.000 0.000 0.000; C 0.575 1.596 1.469; C 1.636 1.114 0.678; C 1.698 1.282 -0.720; H -0.024 2.436 1.134; H 0.559 1.385 2.530; H 2.391 0.494 1.154; H 1.170 2.099 -1.199; H 2.512 0.840 -1.277"}}, {"species": "hfac", "name": "the neutral radical of the hexafluoroacetylacetonato ligand", "formula": "C5HF6O2", "smiles": "[O]C(=CC(=O)C(F)(F)F)C(F)(F)F", "spin": "doublet", "⟨S²⟩_in_ωB97M-V": 0.775}], "notes_on_the_results": {"doubts": ["ωB97M-V's reaction energy is 36 kJ/mol below CCSD(T)'s 456 (both electronic), so the main value is unsure."]}, "run_times": ["search over shapes, conformers and spins, with the learned potential OrbMol-v2, 3 runs (9 to 23 atoms): 19 to 146 s each on 4 vCPUs (AMD EPYC, Intel Xeon).", "PBE0-D3(BJ) relaxations and vibrations, in the DFT code (23 atoms): 1,023 s on 16 vCPUs (AMD EPYC).", "single points in four functionals, with PBE0's charges and bond orders, in the DFT code (23 atoms): 288 s on 16 vCPUs (AMD EPYC).", "PBE0-D3(BJ) relaxations and vibrations, in the DFT code (9 atoms): 248 s on 4 vCPUs (AMD EPYC).", "single points in four functionals, with PBE0's charges and bond orders, in the DFT code (9 atoms): 230 s on 4 vCPUs (AMD EPYC).", "PBE0-D3(BJ) relaxations and vibrations, in the DFT code (14 atoms): 222 s on 8 vCPUs (AMD EPYC).", "single points in four functionals, with PBE0's charges and bond orders, in the DFT code (14 atoms): 73 s on 8 vCPUs (AMD EPYC).", "PBE0 single points without and with spin–orbit coupling, in the DFT code, 2 runs (14 to 23 atoms): 55 to 154 s each on 8 vCPUs (AMD EPYC).", "CCSD(T) in a triple-zeta basis, and MP2 in a quadruple-zeta one, in the DFT code (23 atoms): 64 s on one H200.", "PBE0 single points without and with spin–orbit coupling, in the DFT code (9 atoms): 67 s on 4 vCPUs (AMD EPYC).", "CCSD(T) in a triple-zeta basis, and MP2 in a quadruple-zeta one, in the DFT code (9 atoms): 309 s on 8 vCPUs (AMD EPYC).", "CCSD(T) in a triple-zeta basis, and MP2 in a quadruple-zeta one, in the DFT code (14 atoms): 47 s on one H100.", "PBE0-D3(BJ) single points of the two unrelaxed fragments, in the DFT code (14 atoms): 25 s on 8 vCPUs (AMD EPYC)."]}